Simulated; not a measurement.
{"formula": "Bi2O2(SO3)", "space_group": "P1", "property": "infrared spectrum", "method": {"name": "r²SCAN, from the harmonic vibrations at Γ and the Born charges", "program": "dft", "known_error": "In our tests of r²SCAN on 200 measured infrared and Raman lines of 41 crystals, half of the frequencies were within 1.6% and nine in ten within 7%, soft ones worst, but no intensity was compared with a measurement."}, "notes": ["By symmetry, the optical modes are 21A, seen in both Raman and infrared spectra.", "Only a few kinds of bond are examined in naming a mode's motion, so it may also stretch others.", "The lines are at their harmonic, transverse frequencies. Stability away from Γ wasn't calculated. Intensities are areas, averaged over directions and for a mole of the formula as it's written. A relative one has the largest as 100. Only the main shares of the kinetic energy are given.", "r²SCAN can greatly overstate the polar distortion of a salt of Pb or Bi, and the frequencies and the static permittivity may then be well off.", "The values leave out spin–orbit coupling.", "The remaining notes are on the crystal's structure and ground state.", "With spin–orbit coupling a gap in r²SCAN is usually too narrow, so it needn't be nearer the real one than the gap without."], "caution": "Some of these results are doubtful; see the notes after them.", "values": {"infrared_active_lines": 21, "strongest_line_cm-1": 862, "its_intensity_km_per_mol": 998, "total_intensity_km_per_mol": 7837, "highest_polar_longitudinal_frequency_cm-1": 1063, "lines": [{"frequency_cm-1": 64, "symmetry": "A", "relative_intensity": 24, "raman_active": true, "kinetic_energy": "Bi 70%, O 23%"}, {"frequency_cm-1": 80, "symmetry": "A", "relative_intensity": 12, "raman_active": true, "kinetic_energy": "Bi 44%, O 37%, S 19%"}, {"frequency_cm-1": 94, "symmetry": "A", "relative_intensity": 6, "raman_active": true, "kinetic_energy": "Bi 79%, O 16%"}, {"frequency_cm-1": 99, "symmetry": "A", "relative_intensity": 5, "raman_active": true, "kinetic_energy": "O 52%, Bi 27%, S 21%"}, {"frequency_cm-1": 106, "symmetry": "A", "relative_intensity": 50, "raman_active": true, "kinetic_energy": "O 61%, Bi 19%, S 19%", "motion": "shifts SO₃ groups"}, {"frequency_cm-1": 139, "symmetry": "A", "relative_intensity": 12, "raman_active": true, "kinetic_energy": "Bi 85%"}, {"frequency_cm-1": 190, "symmetry": "A", "relative_intensity": 93, "raman_active": true, "kinetic_energy": "O 85%", "motion": "stretches Bi–O"}, {"frequency_cm-1": 201, "symmetry": "A", "relative_intensity": 37, "raman_active": true, "kinetic_energy": "O 87%"}, {"frequency_cm-1": 205, "symmetry": "A", "relative_intensity": 20, "raman_active": true, "kinetic_energy": "O 90%", "motion": "turns SO₃ groups"}, {"frequency_cm-1": 222, "symmetry": "A", "relative_intensity": 15, "raman_active": true, "kinetic_energy": "O 89%", "motion": "turns SO₃ groups"}, {"frequency_cm-1": 295, "symmetry": "A", "relative_intensity": 17, "raman_active": true, "kinetic_energy": "O 86%"}, {"frequency_cm-1": 337, "symmetry": "A", "relative_intensity": 33, "raman_active": true, "kinetic_energy": "O 97%", "motion": "stretches Bi–O"}, {"frequency_cm-1": 354, "symmetry": "A", "relative_intensity": 16, "raman_active": true, "kinetic_energy": "O 98%", "motion": "stretches Bi–O"}, {"frequency_cm-1": 430, "symmetry": "A", "relative_intensity": 64, "raman_active": true, "kinetic_energy": "O 97%", "motion": "stretches Bi–O"}, {"frequency_cm-1": 454, "symmetry": "A", "relative_intensity": 8, "raman_active": true, "kinetic_energy": "O 82%, S 17%", "motion": "bends SO₃ groups"}, {"frequency_cm-1": 516, "symmetry": "A", "relative_intensity": 21, "raman_active": true, "kinetic_energy": "O 87%", "motion": "bends SO₃ groups"}, {"frequency_cm-1": 522, "symmetry": "A", "relative_intensity": 56, "raman_active": true, "kinetic_energy": "O 94%", "motion": "stretches Bi–O"}, {"frequency_cm-1": 626, "symmetry": "A", "relative_intensity": 14, "raman_active": true, "kinetic_energy": "O 64%, S 36%", "motion": "bends SO₃ groups"}, {"frequency_cm-1": 862, "symmetry": "A", "relative_intensity": 100, "raman_active": true, "kinetic_energy": "O 63%, S 37%", "motion": "stretches S–O antisymmetrically"}, {"frequency_cm-1": 926, "symmetry": "A", "relative_intensity": 89, "raman_active": true, "kinetic_energy": "O 69%, S 31%", "motion": "stretches S–O"}, {"frequency_cm-1": 1013, "symmetry": "A", "relative_intensity": 93, "raman_active": true, "kinetic_energy": "O 66%, S 34%", "motion": "stretches S–O"}]}, "structure": {"cell": {"a": 4.154, "b": 4.244, "c": 6.966, "alpha": 105.49, "beta": 99.94, "gamma": 91.96}, "sites": [["Bi", "1a", 0, 0, 0], ["Bi", "1a", 0.4468, 0.3031, 0.6461], ["S", "1a", 0.7728, 0.5713, 0.3531], ["O", "1a", 0.1379, 0.5208, 0.3791], ["O", "1a", 0.5254, 0.8237, 0.8094], ["O", "1a", 0.644, 0.3762, 0.128], ["O", "1a", 0.7464, 0.9236, 0.355], ["O", "1a", 1.0029, 0.3303, 0.8113]], "relaxed_in": "r²SCAN", "starting_structure": "a calculated one from the Alexandria database"}, "ground_state": {"method": "r²SCAN", "program": "dft", "energy_above_hull_meV_per_atom": 102, "magnetic_order": "none"}, "notes_on_the_results": {"notes": ["The second strongest line, at 1013 cm⁻¹, is 93% as strong as the strongest, so a small error could make them change places.", "The Born charges, as means over directions and each element's atoms, are 4.52 for Bi, 3.09 for S and −2.42 for O. A line's dipole needn't follow from the mean Born charges, since their principal values run from 1.72 to 4.09 for S and from −3.82 to −1.04 for O.", "The remaining notes are on the crystal's structure and ground state.", "Without spin–orbit coupling, a wide gap in r²SCAN of an oxide of Bi is typically within about 10% of the measured edge of absorption."]}, "run_times": {"this_property": ["r²SCAN DFPT Γ-point phonons, permittivity and Born charges with their ground state (8 atoms, 90 k-points, further k-points of its own for the field's response): 36 s on 16 vCPUs (AMD EPYC).", "r²SCAN DFPT Γ-point phonons with their ground state (8 atoms, 336 k-points): 54 s on 16 vCPUs (AMD EPYC).", "Together these used 24 vCPU-minutes."]}}